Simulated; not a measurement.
{"material": "Sr on GaSb(110)", "family": "semiconductors under one contact", "design": {"semiconductor": "GaSb", "face": "(110)", "contact": "Sr"}, "name": "Sr on GaSb(110)", "semiconductor": "GaSb", "semiconductor_face": "(110)", "contact": "Sr", "contact_structure": "fcc", "contact_space_group": "Fm-3m", "spin": "none, so any magnetic order is left out", "terminating_element": null, "segregated_element": null, "method": "Periodic cells of alternating semiconductor and contact, each with two interfaces and its own orientation of the contact, which takes the strain. The learned potential PET-MAD chose each cell's endings and arrangement. Our DFT code then relaxed all but the semiconductor's middle in r²SCAN (PAW, 480 eV). A barrier joins r²SCAN's Fermi level to the bulk's HSE06 band edges through the electrostatic potential in that middle, with spin–orbit coupling in the valence edge. It and the interface energy are means of the cell's two interfaces. The interface energy is against the bulk semiconductor and the strained contact, whose strain energy is the learned potential's, at the chemical potentials given, which are in the middle of any range that is left free, and against the pure element for any added atoms. That with no reservoir has each cell at the potentials that favour it least, of those that the two crystals allow. A relaxation has settled once its forces are under 0.12 eV/Å and the next step promises under 0.03 eV, or once they are under 0.35 eV/Å and two steps have gained under 0.03 eV.", "check_against_measurements": {"summary": "The calculated electron barriers were compared with 84 published values, for cleanly laid metals and a few silicides on 16 semiconductors, and their difference between two semiconductors under one contact was 0.42 eV off (root mean square), or 0.38 eV without two partly finished cases. Diamond, SiC, GaN and ZnO were then set aside, as their barriers had been 0.6 to 1.2 eV off in separate checks of changing the contact, and on the other eleven it was 0.30 eV off, against 0.58 eV for predicting none, with barriers that were 0.16 eV too low on average, and nearly 0.4 eV on ZnS, ZnTe and CdTe. The difference between two contacts on one III–V crystal was worse than predicting none, and so was that between two nitrides or other such compounds on Si or Ge. On Ge, counting a later comparison, six of the seven contacts that were calculated under 0.35 eV measure 0.49 to 0.60. The ordered alloys, InAs, GaSb, AlSb, AlP, BP, BAs, BeTe, CdSe, the polar faces of CdS, compound contacts on any of these but Si and Ge, hole barriers, interface energies and the effect of changing the face are unchecked.", "properties": {"electron barrier": {"bar": "missed, with an error in a change of 0.42 eV, against a bar of 0.40 and 1.50 for predicting no change, once two partly finished cases are counted", "least_change_taken_as_resolved": "0.45 eV"}}, "failed": {"a barrier's change between two contacts on one III–V crystal": "an error in a change of 0.22 eV, against a bar of 0.40 and 0.17 for predicting no change", "a barrier's change between two nitrides or other such compounds on Si or Ge": "an error in a change of 0.36 eV, against a bar of 0.40 and 0.26 for predicting no change"}}, "notes": ["every interface is clean and at 0 K; the search lets the outer 3 to 4 Å of each crystal mix, which for a reactive metal can take up most or all of the contact, as that may be only 11 Å thick", "the search is short and can miss the lowest arrangement, and the barriers have no image lowering or band bending", "the k-mesh is shifted to leave out the zone's centre, so states at a band's very edge aren't sampled; a negative barrier means that the Fermi level lies in the band, and its size is rough", "VASP supplied the band edges' small steps from the k-mesh to the true extrema, and the spin–orbit shift"], "caution": "Some of these results are doubtful; see the notes after them.", "electron_barrier_eV": 0.44, "hole_barrier_eV": 0.1, "hse06_band_gap_eV": 0.54, "interface_energy_J_per_m2": -2.63, "interface_energy_with_no_reservoir_J_per_m2": -2.51, "values_are": "means over the cells", "cells_without_a_result": 0, "barrier_standard_error_eV": 0.13, "barrier_standard_error_is": "from these cells' scatter", "chemical_potentials_against_the_elements_eV": {"Ga": -0.23, "Sb": -0.23, "Sr": 0.0}, "cells": [{"contact_face": "(100)", "contact_strains_percent": [6.6, 0.5], "area_angstrom2": 79.8, "formula": "Ga39Sb43Sr20", "electron_barrier_eV": 0.17, "hole_barrier_eV": 0.37, "interface_energy_J_per_m2": -2.77, "rough_electron_barriers_at_the_semiconductors_upper_and_lower_faces_from_the_field_in_its_middle_eV": [0.32, 0.02], "depth_of_the_deepest_atom_whose_bonding_differs_from_the_bulks_angstrom": 4.1, "k_mesh": [4, 2, 1], "largest_force_eV_per_angstrom": 0.057, "relaxation_settled": true, "thickest_mixed_layer_angstrom": 7.0, "contact_atoms": 20, "contact_atoms_over_3.6_angstrom_from_the_semiconductors": 0, "structure_from_the_learned_potential": {"lattice_angstrom": [[0.0, 6.132, 0.0], [-13.008, 0.0, 0.0], [1.646, -4.014, 39.682]], "species": ["Sb", "Sb", "Sb", "Ga", "Ga", "Sr", "Sr", "Sr", "Sr", "Sb", "Ga", "Sb", "Sb", "Sr", "Ga", "Sr", "Sr", "Sr", "Ga", "Ga", "Sb", "Sb", "Ga", "Ga", "Sb", "Ga", "Sb", "Ga", "Sb", "Sb", "Ga", "Sb", "Sb", "Sb", "Ga", "Ga", "Ga", "Sb", "Sb", "Sb", "Ga", "Ga", "Ga", "Sb", "Sb", "Sb", "Ga", "Ga", "Ga", "Sb", "Sb", "Sb", "Ga", "Ga", "Ga", "Sb", "Sb", "Sb", "Ga", "Ga", "Ga", "Sb", "Sb", "Sb", "Ga", "Ga", "Ga", "Ga", "Sb", "Sb", "Ga", "Ga", "Sb", "Ga", "Ga", "Sb", "Sb", "Sb", "Sr", "Sr", "Ga", "Ga", "Sr", "Sr", "Ga", "Sb", "Sb", "Sb", "Sr", "Sr", "Sb", "Sb", "Ga", "Sr", "Sr", "Ga", "Sb", "Sr", "Sr", "Sr", "Sr", "Sb"], "cartesian_positions_angstrom": [[-10.92, 1.196, -19.183], [-2.743, -0.226, -17.845], [-6.032, 2.85, -17.744], [-12.436, 3.001, -17.792], [-9.862, 5.409, -17.595], [-12.766, 5.804, -16.462], [-5.893, 5.967, -16.494], [-9.174, 2.667, -16.417], [-2.733, 2.818, -16.525], [-9.07, 5.822, -15.018], [-12.274, 2.602, -15.256], [-1.01, 4.064, -13.892], [-4.565, 1.027, -13.739], [-4.09, 4.078, -12.74], [-10.866, 1.362, -13.662], [-10.956, 4.414, -12.628], [-7.721, 1.081, -12.176], [-1.072, 1.012, -12.445], [-4.372, 1.32, -11.057], [-10.871, 3.307, -9.437], [-0.144, 4.596, -9.983], [-8.539, 4.489, -10.095], [-6.15, 2.98, -9.887], [-2.457, 2.965, -9.908], [-4.327, 5.006, -9.669], [-8.594, 6.028, -7.725], [-10.832, 1.427, -7.614], [-13.073, 6.04, -7.677], [-6.509, 1.606, -7.611], [-2.156, 1.611, -7.605], [-4.327, 0.164, -7.395], [0.0, 4.599, -5.42], [-8.672, 4.599, -5.42], [-4.336, 4.599, -5.42], [-10.84, 3.066, -5.42], [-6.504, 3.066, -5.42], [-2.168, 3.066, -5.42], [-10.84, 1.533, -3.252], [-6.504, 1.533, -3.252], [-2.168, 1.533, -3.252], [-8.672, 0.0, -3.252], [-4.336, 0.0, -3.252], [0.0, 0.0, -3.252], [-8.672, 4.599, -1.084], [-4.336, 4.599, -1.084], [0.0, 4.599, -1.084], [-6.504, 3.066, -1.084], [-2.168, 3.066, -1.084], [-10.84, 3.066, -1.084], [-6.504, 1.533, 1.084], [-2.168, 1.533, 1.084], [-10.84, 1.533, 1.084], [-4.336, 0.0, 1.084], [0.0, 0.0, 1.084], [-8.672, 0.0, 1.084], [-4.336, 4.599, 3.252], [0.0, 4.599, 3.252], [-8.672, 4.599, 3.252], [-2.168, 3.066, 3.252], [-10.84, 3.066, 3.252], [-6.504, 3.066, 3.252], [-2.168, 1.533, 5.42], [-10.84, 1.533, 5.42], [-6.504, 1.533, 5.42], [0.0, 0.0, 5.42], [-8.672, 0.0, 5.42], [-4.336, 0.0, 5.42], [-2.282, 3.163, 7.524], [-0.055, 4.617, 7.531], [-8.657, 4.476, 7.547], [-10.939, 3.023, 7.606], [-6.325, 3.11, 7.565], [-4.322, 4.822, 7.779], [-8.71, 0.374, 9.181], [-0.065, 5.971, 9.778], [-10.951, 1.46, 9.799], [-6.59, 1.61, 9.806], [-1.618, 2.098, 9.942], [-4.296, 3.533, 10.951], [-9.195, 3.773, 11.247], [-3.036, 0.226, 11.491], [-0.893, 4.596, 11.693], [-12.882, 1.556, 12.696], [-6.427, 0.454, 12.854], [-11.837, 4.373, 13.268], [-6.611, 3.526, 13.448], [-9.884, 0.221, 13.564], [-3.1, 1.645, 13.844], [-2.49, 4.731, 14.864], [-9.34, 3.274, 15.224], [-12.57, 3.302, 15.836], [-6.479, 4.893, 16.044], [-8.677, 0.306, 16.127], [-5.311, 1.824, 16.201], [-11.843, 0.21, 16.282], [-1.719, 1.584, 16.387], [-2.988, 3.445, 17.978], [-2.752, 0.444, 19.408], [-12.711, 3.348, 19.332], [-9.142, 0.235, 19.301], [-6.0, 3.743, 19.362], [-6.062, 0.689, 20.578]]}, "structure_relaxed_in_r2scan": {"lattice_angstrom": [[0.0, 6.132, 0.0], [-13.008, 0.0, 0.0], [1.599, -4.009, 39.693]], "species": ["Sb", "Sb", "Sb", "Ga", "Ga", "Sr", "Sr", "Sr", "Sr", "Sb", "Ga", "Sb", "Sb", "Sr", "Ga", "Sr", "Sr", "Sr", "Ga", "Ga", "Sb", "Sb", "Ga", "Ga", "Sb", "Ga", "Sb", "Ga", "Sb", "Sb", "Ga", "Sb", "Sb", "Sb", "Ga", "Ga", "Ga", "Sb", "Sb", "Sb", "Ga", "Ga", "Ga", "Sb", "Sb", "Sb", "Ga", "Ga", "Ga", "Sb", "Sb", "Sb", "Ga", "Ga", "Ga", "Sb", "Sb", "Sb", "Ga", "Ga", "Ga", "Sb", "Sb", "Sb", "Ga", "Ga", "Ga", "Ga", "Sb", "Sb", "Ga", "Ga", "Sb", "Ga", "Ga", "Sb", "Sb", "Sb", "Sr", "Sr", "Ga", "Ga", "Sr", "Sr", "Ga", "Sb", "Sb", "Sb", "Sr", "Sr", "Sb", "Sb", "Ga", "Sr", "Sr", "Ga", "Sb", "Sr", "Sr", "Sr", "Sr", "Sb"], "cartesian_positions_angstrom": [[-10.905, 1.173, -19.198], [-2.744, -0.213, -17.834], [-6.054, 2.86, -17.669], [-12.395, 3.041, -17.869], [-9.907, 5.331, -17.626], [-12.766, 5.798, -16.459], [-5.895, 5.96, -16.492], [-9.174, 2.644, -16.438], [-2.711, 2.826, -16.515], [-9.038, 5.814, -15.045], [-12.291, 2.583, -15.277], [-1.025, 4.042, -13.86], [-4.563, 0.997, -13.697], [-4.099, 4.047, -12.752], [-10.857, 1.388, -13.69], [-10.976, 4.442, -12.643], [-7.744, 1.094, -12.241], [-1.086, 0.999, -12.496], [-4.382, 1.315, -11.002], [-10.865, 3.325, -9.413], [-0.127, 4.62, -9.976], [-8.551, 4.524, -10.065], [-6.186, 2.966, -9.897], [-2.427, 2.967, -9.928], [-4.338, 4.972, -9.683], [-8.607, 6.03, -7.708], [-10.837, 1.437, -7.602], [-13.065, 6.036, -7.67], [-6.513, 1.601, -7.606], [-2.149, 1.61, -7.612], [-4.325, 0.153, -7.41], [0.0, 4.599, -5.42], [-8.672, 4.599, -5.42], [-4.336, 4.599, -5.42], [-10.84, 3.066, -5.42], [-6.504, 3.066, -5.42], [-2.168, 3.066, -5.42], [-10.84, 1.533, -3.252], [-6.504, 1.533, -3.252], [-2.168, 1.533, -3.252], [-8.672, 0.0, -3.252], [-4.336, 0.0, -3.252], [0.0, 0.0, -3.252], [-8.672, 4.599, -1.084], [-4.336, 4.599, -1.084], [0.0, 4.599, -1.084], [-6.504, 3.066, -1.084], [-2.168, 3.066, -1.084], [-10.84, 3.066, -1.084], [-6.504, 1.533, 1.084], [-2.168, 1.533, 1.084], [-10.84, 1.533, 1.084], [-4.336, 0.0, 1.084], [0.0, 0.0, 1.084], [-8.672, 0.0, 1.084], [-4.336, 4.599, 3.252], [0.0, 4.599, 3.252], [-8.672, 4.599, 3.252], [-2.168, 3.066, 3.252], [-10.84, 3.066, 3.252], [-6.504, 3.066, 3.252], [-2.168, 1.533, 5.42], [-10.84, 1.533, 5.42], [-6.504, 1.533, 5.42], [0.0, 0.0, 5.42], [-8.672, 0.0, 5.42], [-4.336, 0.0, 5.42], [-2.278, 3.155, 7.539], [-0.061, 4.619, 7.526], [-8.647, 4.473, 7.547], [-10.933, 3.027, 7.603], [-6.322, 3.103, 7.564], [-4.318, 4.829, 7.775], [-8.708, 0.416, 9.126], [-0.066, 5.983, 9.781], [-10.951, 1.464, 9.785], [-6.596, 1.623, 9.819], [-1.642, 2.122, 9.97], [-4.312, 3.56, 10.992], [-9.191, 3.736, 11.296], [-3.071, 0.268, 11.509], [-0.962, 4.64, 11.692], [-12.841, 1.54, 12.696], [-6.442, 0.468, 12.896], [-11.805, 4.333, 13.236], [-6.586, 3.542, 13.48], [-9.868, 0.236, 13.587], [-3.081, 1.625, 13.857], [-2.477, 4.731, 14.905], [-9.321, 3.302, 15.272], [-12.56, 3.318, 15.844], [-6.445, 4.92, 16.028], [-8.676, 0.324, 16.143], [-5.288, 1.84, 16.197], [-11.83, 0.223, 16.262], [-1.677, 1.61, 16.44], [-3.005, 3.429, 18.022], [-2.789, 0.438, 19.443], [-12.732, 3.366, 19.31], [-9.141, 0.222, 19.249], [-6.024, 3.721, 19.361], [-6.085, 0.667, 20.543]]}}, {"contact_face": "(110)", "contact_strains_percent": [0.5, 0.5], "area_angstrom2": 53.2, "formula": "Ga24Sb29Sr14", "electron_barrier_eV": 0.59, "hole_barrier_eV": -0.05, "interface_energy_J_per_m2": -2.66, "rough_electron_barriers_at_the_semiconductors_upper_and_lower_faces_from_the_field_in_its_middle_eV": [0.39, 0.78], "depth_of_the_deepest_atom_whose_bonding_differs_from_the_bulks_angstrom": 4.1, "k_mesh": [4, 4, 1], "largest_force_eV_per_angstrom": 0.066, "relaxation_settled": true, "thickest_mixed_layer_angstrom": 7.3, "contact_atoms": 14, "contact_atoms_over_3.6_angstrom_from_the_semiconductors": 0, "structure_from_the_learned_potential": {"lattice_angstrom": [[4.336, 6.132, 0.0], [-4.336, 6.132, 0.0], [-5.909, -1.169, 40.739]], "species": ["Sb", "Sb", "Ga", "Ga", "Sb", "Sr", "Sr", "Sb", "Sb", "Sb", "Sr", "Sr", "Ga", "Ga", "Sb", "Sb", "Ga", "Ga", "Ga", "Ga", "Sb", "Sb", "Sb", "Sb", "Ga", "Ga", "Sb", "Sb", "Ga", "Ga", "Sb", "Sb", "Ga", "Ga", "Sb", "Sb", "Ga", "Ga", "Sb", "Sb", "Ga", "Ga", "Sb", "Sb", "Ga", "Ga", "Sb", "Ga", "Ga", "Sb", "Ga", "Sb", "Sb", "Sr", "Sr", "Ga", "Sb", "Sb", "Sr", "Sr", "Sr", "Sr", "Sb", "Sr", "Sr", "Sr", "Sr"], "cartesian_positions_angstrom": [[2.268, 8.732, -19.84], [-1.817, 8.777, -19.238], [-0.0, 2.408, -18.054], [2.249, 4.804, -17.192], [-0.378, 4.767, -16.408], [2.195, 7.804, -15.887], [-2.142, 7.728, -15.778], [-0.186, 10.436, -15.34], [0.035, 1.886, -13.239], [0.074, 7.561, -13.133], [2.093, 4.679, -12.705], [-2.164, 4.678, -12.8], [-2.161, 7.672, -11.573], [2.259, 7.719, -11.573], [0.008, 10.832, -9.959], [0.002, 4.665, -9.896], [2.178, 3.104, -9.629], [-2.16, 3.116, -9.62], [0.005, 12.227, -7.666], [0.004, 6.084, -7.652], [-2.156, 7.636, -7.54], [2.164, 7.635, -7.54], [0.0, 10.731, -5.42], [0.0, 4.599, -5.42], [-2.168, 9.198, -5.42], [-2.168, 3.066, -5.42], [-2.168, 7.665, -3.252], [2.168, 7.665, -3.252], [0.0, 0.0, -3.252], [0.0, 6.132, -3.252], [0.0, 10.731, -1.084], [0.0, 4.599, -1.084], [-2.168, 9.198, -1.084], [-2.168, 3.066, -1.084], [-2.168, 7.665, 1.084], [2.168, 7.665, 1.084], [-4.336, 6.132, 1.084], [0.0, 6.132, 1.084], [0.0, 10.731, 3.252], [0.0, 4.599, 3.252], [2.168, 3.066, 3.252], [-2.168, 3.066, 3.252], [-2.168, 7.665, 5.42], [2.168, 7.665, 5.42], [-4.336, 6.132, 5.42], [0.0, 6.132, 5.42], [-0.0, 4.527, 7.523], [-2.017, 9.247, 7.53], [2.017, 9.251, 7.532], [-0.001, 10.938, 7.819], [-0.006, 6.507, 9.208], [-2.386, 7.712, 9.703], [2.378, 7.729, 9.711], [2.224, 4.66, 10.865], [-2.243, 4.674, 10.92], [-0.008, 7.931, 11.235], [0.031, 4.096, 13.506], [-0.04, 11.392, 13.47], [2.144, 7.718, 13.436], [-2.048, 7.765, 13.512], [-2.246, 4.636, 15.754], [2.1, 4.652, 15.986], [0.255, 7.819, 16.313], [-1.112, 6.83, 19.075], [-1.584, 1.99, 18.667], [-5.461, 4.691, 21.215], [-0.803, 3.966, 22.373]]}, "structure_relaxed_in_r2scan": {"lattice_angstrom": [[4.336, 6.132, 0.0], [-4.336, 6.132, 0.0], [-5.95, -1.163, 40.78]], "species": ["Sb", "Sb", "Ga", "Ga", "Sb", "Sr", "Sr", "Sb", "Sb", "Sb", "Sr", "Sr", "Ga", "Ga", "Sb", "Sb", "Ga", "Ga", "Ga", "Ga", "Sb", "Sb", "Sb", "Sb", "Ga", "Ga", "Sb", "Sb", "Ga", "Ga", "Sb", "Sb", "Ga", "Ga", "Sb", "Sb", "Ga", "Ga", "Sb", "Sb", "Ga", "Ga", "Sb", "Sb", "Ga", "Ga", "Sb", "Ga", "Ga", "Sb", "Ga", "Sb", "Sb", "Sr", "Sr", "Ga", "Sb", "Sb", "Sr", "Sr", "Sr", "Sr", "Sb", "Sr", "Sr", "Sr", "Sr"], "cartesian_positions_angstrom": [[2.367, 8.724, -19.921], [-1.813, 8.904, -19.266], [0.021, 2.332, -18.058], [2.23, 4.804, -17.178], [-0.417, 4.764, -16.472], [2.198, 7.792, -15.862], [-2.141, 7.67, -15.781], [-0.235, 10.349, -15.307], [0.055, 1.849, -13.264], [0.11, 7.686, -13.137], [2.12, 4.694, -12.637], [-2.222, 4.668, -12.723], [-2.164, 7.731, -11.599], [2.298, 7.735, -11.57], [0.004, 10.821, -9.926], [-0.02, 4.679, -9.9], [2.164, 3.106, -9.612], [-2.165, 3.111, -9.603], [-0.003, 12.227, -7.641], [-0.004, 6.088, -7.639], [-2.169, 7.633, -7.533], [2.161, 7.631, -7.533], [0.0, 10.731, -5.42], [0.0, 4.599, -5.42], [-2.168, 9.198, -5.42], [-2.168, 3.066, -5.42], [-2.168, 7.665, -3.252], [2.168, 7.665, -3.252], [0.0, 0.0, -3.252], [0.0, 6.132, -3.252], [0.0, 10.731, -1.084], [0.0, 4.599, -1.084], [-2.168, 9.198, -1.084], [-2.168, 3.066, -1.084], [-2.168, 7.665, 1.084], [2.168, 7.665, 1.084], [-4.336, 6.132, 1.084], [0.0, 6.132, 1.084], [0.0, 10.731, 3.252], [0.0, 4.599, 3.252], [2.168, 3.066, 3.252], [-2.168, 3.066, 3.252], [-2.168, 7.665, 5.42], [2.168, 7.665, 5.42], [-4.336, 6.132, 5.42], [0.0, 6.132, 5.42], [0.003, 4.495, 7.498], [-2.014, 9.243, 7.519], [2.019, 9.244, 7.522], [0.002, 10.935, 7.816], [-0.003, 6.434, 9.235], [-2.317, 7.698, 9.678], [2.311, 7.71, 9.689], [2.247, 4.643, 10.842], [-2.266, 4.662, 10.873], [-0.008, 7.953, 11.237], [0.034, 4.095, 13.46], [-0.022, 11.42, 13.497], [2.146, 7.728, 13.377], [-2.026, 7.766, 13.483], [-2.215, 4.628, 15.748], [2.091, 4.693, 15.932], [0.286, 7.813, 16.31], [-1.06, 6.81, 19.084], [-1.603, 2.02, 18.719], [-5.505, 4.67, 21.215], [-0.824, 3.869, 22.423]]}}, {"contact_face": "(110)", "contact_strains_percent": [0.5, 0.5], "area_angstrom2": 79.8, "formula": "Ga37Sb41Sr20", "electron_barrier_eV": 0.55, "hole_barrier_eV": -0.01, "interface_energy_J_per_m2": -2.46, "rough_electron_barriers_at_the_semiconductors_upper_and_lower_faces_from_the_field_in_its_middle_eV": [0.43, 0.67], "depth_of_the_deepest_atom_whose_bonding_differs_from_the_bulks_angstrom": 4.2, "k_mesh": [4, 4, 1], "largest_force_eV_per_angstrom": 0.089, "relaxation_settled": true, "thickest_mixed_layer_angstrom": 6.2, "contact_atoms": 20, "contact_atoms_over_3.6_angstrom_from_the_semiconductors": 0, "structure_from_the_learned_potential": {"lattice_angstrom": [[4.336, 6.132, 0.0], [-8.672, 6.132, 0.0], [-1.055, 4.344, 39.433]], "species": ["Sb", "Sb", "Sb", "Sr", "Sb", "Sr", "Sr", "Sr", "Ga", "Sb", "Sr", "Sr", "Ga", "Ga", "Sb", "Ga", "Sb", "Ga", "Sb", "Sb", "Ga", "Ga", "Sb", "Ga", "Sb", "Sb", "Sb", "Ga", "Ga", "Ga", "Sb", "Sb", "Sb", "Ga", "Ga", "Ga", "Sb", "Sb", "Sb", "Ga", "Ga", "Ga", "Sb", "Sb", "Sb", "Ga", "Ga", "Ga", "Sb", "Sb", "Sb", "Ga", "Ga", "Ga", "Sb", "Sb", "Sb", "Ga", "Ga", "Ga", "Ga", "Sb", "Sb", "Ga", "Ga", "Sb", "Ga", "Sb", "Sb", "Sb", "Ga", "Ga", "Ga", "Sb", "Sr", "Ga", "Sr", "Sr", "Ga", "Sb", "Sb", "Sb", "Sr", "Sr", "Ga", "Ga", "Sr", "Sr", "Sr", "Sb", "Sb", "Sb", "Sr", "Sr", "Sr", "Sr", "Sr", "Sr"], "cartesian_positions_angstrom": [[3.653, 5.003, -16.758], [-5.006, 6.602, -16.873], [-0.166, 3.139, -14.103], [-5.216, 8.828, -14.193], [-1.009, 8.558, -14.233], [1.797, 6.491, -14.392], [-6.854, 5.433, -13.95], [-2.91, 3.915, -12.335], [-4.794, 6.686, -11.838], [-5.151, 11.225, -11.797], [-1.701, 7.802, -10.953], [0.695, 1.853, -10.843], [1.442, 6.662, -11.025], [-2.559, 2.915, -9.564], [-0.451, 4.835, -9.973], [-4.763, 8.809, -10.5], [-4.92, 4.802, -9.795], [-3.225, 10.202, -9.133], [2.247, 7.454, -7.529], [-6.42, 7.913, -7.759], [-8.342, 5.996, -7.674], [-0.112, 6.098, -7.629], [-2.216, 7.788, -7.624], [-4.382, 6.226, -7.541], [-4.336, 4.599, -5.42], [-4.336, 10.731, -5.42], [0.0, 4.599, -5.42], [-2.168, 9.198, -5.42], [-6.504, 9.198, -5.42], [-2.168, 3.066, -5.42], [-2.168, 7.665, -3.252], [-6.504, 7.665, -3.252], [-2.168, 1.533, -3.252], [-4.336, 6.132, -3.252], [-4.336, 12.264, -3.252], [0.0, 6.132, -3.252], [-4.336, 4.599, -1.084], [-4.336, 10.731, -1.084], [0.0, 4.599, -1.084], [-2.168, 9.198, -1.084], [-6.504, 9.198, -1.084], [-2.168, 3.066, -1.084], [-2.168, 7.665, 1.084], [-6.504, 7.665, 1.084], [-2.168, 1.533, 1.084], [-4.336, 6.132, 1.084], [4.336, 6.132, 1.084], [0.0, 6.132, 1.084], [-4.336, 4.599, 3.252], [-4.336, 10.731, 3.252], [0.0, 4.599, 3.252], [-2.168, 9.198, 3.252], [-6.504, 9.198, 3.252], [-2.168, 3.066, 3.252], [-2.168, 7.665, 5.42], [-6.504, 7.665, 5.42], [-2.168, 1.533, 5.42], [-4.336, 6.132, 5.42], [4.336, 6.132, 5.42], [0.0, 6.132, 5.42], [-2.164, 9.31, 7.483], [-4.373, 10.721, 7.603], [-4.283, 4.62, 7.578], [2.132, 3.06, 7.586], [-2.132, 2.986, 7.677], [-0.018, 4.618, 7.629], [-4.173, 6.271, 9.644], [2.275, 7.485, 9.856], [-2.07, 7.984, 9.705], [-6.701, 7.628, 9.764], [-4.44, 11.711, 10.109], [-0.094, 6.161, 9.805], [-0.124, 2.341, 11.545], [-3.504, 5.082, 11.921], [-4.273, 8.664, 11.934], [-0.828, 4.723, 11.696], [-6.568, 5.796, 12.402], [-0.024, 8.039, 12.496], [0.108, 2.128, 14.074], [-5.981, 7.989, 14.832], [-0.357, 5.013, 14.434], [-2.353, 9.625, 14.723], [2.936, 5.337, 14.424], [-3.578, 5.45, 15.147], [-2.173, 2.542, 15.11], [-4.224, 9.052, 16.671], [-6.522, 5.75, 17.323], [0.616, 3.285, 17.145], [-0.589, 7.564, 16.663], [-2.556, 3.227, 17.801], [-3.47, 6.964, 18.188], [-5.373, 11.346, 17.637], [2.594, 7.156, 20.088], [-3.914, 4.554, 20.494], [-4.224, 9.521, 20.119], [-3.216, 10.033, 24.005], [-7.379, 7.79, 22.266], [-0.448, 6.316, 22.464]]}, "structure_relaxed_in_r2scan": {"lattice_angstrom": [[4.336, 6.132, 0.0], [-8.672, 6.132, 0.0], [-1.008, 4.366, 39.468]], "species": ["Sb", "Sb", "Sb", "Sr", "Sb", "Sr", "Sr", "Sr", "Ga", "Sb", "Sr", "Sr", "Ga", "Ga", "Sb", "Ga", "Sb", "Ga", "Sb", "Sb", "Ga", "Ga", "Sb", "Ga", "Sb", "Sb", "Sb", "Ga", "Ga", "Ga", "Sb", "Sb", "Sb", "Ga", "Ga", "Ga", "Sb", "Sb", "Sb", "Ga", "Ga", "Ga", "Sb", "Sb", "Sb", "Ga", "Ga", "Ga", "Sb", "Sb", "Sb", "Ga", "Ga", "Ga", "Sb", "Sb", "Sb", "Ga", "Ga", "Ga", "Ga", "Sb", "Sb", "Ga", "Ga", "Sb", "Ga", "Sb", "Sb", "Sb", "Ga", "Ga", "Ga", "Sb", "Sr", "Ga", "Sr", "Sr", "Ga", "Sb", "Sb", "Sb", "Sr", "Sr", "Ga", "Ga", "Sr", "Sr", "Sr", "Sb", "Sb", "Sb", "Sr", "Sr", "Sr", "Sr", "Sr", "Sr"], "cartesian_positions_angstrom": [[3.59, 4.992, -16.82], [-5.036, 6.627, -16.893], [-0.171, 3.04, -14.1], [-5.16, 8.8, -14.16], [-1.033, 8.574, -14.254], [1.78, 6.465, -14.421], [-6.888, 5.473, -13.954], [-2.902, 3.85, -12.336], [-4.796, 6.639, -11.846], [-5.158, 11.17, -11.77], [-1.695, 7.786, -10.959], [0.68, 1.825, -10.804], [1.375, 6.613, -11.219], [-2.592, 2.929, -9.52], [-0.438, 4.812, -9.939], [-4.751, 8.753, -10.464], [-4.894, 4.793, -9.781], [-3.203, 10.227, -9.174], [2.256, 7.461, -7.494], [-6.391, 7.941, -7.773], [-8.34, 6.003, -7.695], [-0.099, 6.104, -7.609], [-2.191, 7.78, -7.625], [-4.372, 6.235, -7.528], [-4.336, 4.599, -5.42], [-4.336, 10.731, -5.42], [0.0, 4.599, -5.42], [-2.168, 9.198, -5.42], [-6.504, 9.198, -5.42], [-2.168, 3.066, -5.42], [-2.168, 7.665, -3.252], [-6.504, 7.665, -3.252], [-2.168, 1.533, -3.252], [-4.336, 6.132, -3.252], [-4.336, 12.264, -3.252], [0.0, 6.132, -3.252], [-4.336, 4.599, -1.084], [-4.336, 10.731, -1.084], [0.0, 4.599, -1.084], [-2.168, 9.198, -1.084], [-6.504, 9.198, -1.084], [-2.168, 3.066, -1.084], [-2.168, 7.665, 1.084], [-6.504, 7.665, 1.084], [-2.168, 1.533, 1.084], [-4.336, 6.132, 1.084], [4.336, 6.132, 1.084], [0.0, 6.132, 1.084], [-4.336, 4.599, 3.252], [-4.336, 10.731, 3.252], [0.0, 4.599, 3.252], [-2.168, 9.198, 3.252], [-6.504, 9.198, 3.252], [-2.168, 3.066, 3.252], [-2.168, 7.665, 5.42], [-6.504, 7.665, 5.42], [-2.168, 1.533, 5.42], [-4.336, 6.132, 5.42], [4.336, 6.132, 5.42], [0.0, 6.132, 5.42], [-2.172, 9.301, 7.472], [-4.369, 10.72, 7.582], [-4.287, 4.609, 7.564], [2.135, 3.063, 7.582], [-2.133, 2.98, 7.676], [-0.021, 4.617, 7.621], [-4.171, 6.239, 9.637], [2.255, 7.482, 9.839], [-2.08, 7.979, 9.7], [-6.702, 7.642, 9.794], [-4.469, 11.705, 10.084], [-0.094, 6.166, 9.775], [-0.164, 2.365, 11.534], [-3.483, 5.081, 11.929], [-4.258, 8.607, 11.973], [-0.804, 4.739, 11.673], [-6.569, 5.754, 12.374], [-0.034, 8.014, 12.489], [0.086, 2.128, 14.068], [-6.015, 7.918, 14.844], [-0.327, 4.992, 14.437], [-2.346, 9.614, 14.742], [2.97, 5.329, 14.405], [-3.569, 5.453, 15.159], [-2.165, 2.534, 15.133], [-4.257, 9.044, 16.625], [-6.507, 5.705, 17.383], [0.63, 3.222, 17.156], [-0.575, 7.538, 16.666], [-2.561, 3.244, 17.806], [-3.445, 7.033, 18.192], [-5.402, 11.325, 17.614], [2.691, 7.187, 20.08], [-3.936, 4.587, 20.475], [-4.269, 9.541, 20.123], [-3.218, 10.058, 24.041], [-7.366, 7.818, 22.294], [-0.4, 6.356, 22.461]]}}], "notes_on_the_results": {"notes": ["in cells 1, 2 and 3 the two interfaces together are rich in the semiconductor's anions, as the search could choose among a face's endings and add atoms; a real contact with fewer to draw on could have another barrier", "in cells 1, 2 and 3 none of the contact's atoms is clear of the semiconductor's, so the Fermi level is the reacted layer's, which needn't be a metal", "at electron barriers under 0.20 eV the Fermi level is inside r²SCAN's own conduction band, whose electrons may hold the barrier up", "at hole barriers under −0.07 eV the Fermi level is inside r²SCAN's own valence band, whose holes may hold the barrier up", "in all of its cells the two crystals have mixed, so the interface isn't abrupt: the barrier there is that of the mixed layer found, and not of the contact's own crystal and face, and the interface energy includes the heat of that reaction, as far as this thin cell and short search let it go", "the search could add or remove atoms at the chemical potentials given, as if from a reservoir, and the interface energy includes what that gained; had the two crystals been their only source, with pure elements left over, the same cells would give −2.51 J/m², or less if those elements reacted in turn", "in cells 2 and 3 the thin contact has sheared, changed its structure or lost its order, as most atoms in its middle have left its crystal's sites, and the interface energy includes what that gained", "the calculated gap is 0.2 to 0.4 eV narrower than the measured one"]}, "run_times": ["structure search with the learned potential PET-MAD, 3 runs (67 to 102 atoms): 397 to 643 s each on 16 vCPUs (AMD EPYC).", "r²SCAN relaxation in our DFT code, 3 runs (67 to 102 atoms): 53 to 119 s each on 16 vCPUs (AMD EPYC).", "r²SCAN single point in our DFT code (102 atoms): 531 s on 16 vCPUs (AMD EPYC).", "r²SCAN single point in our DFT code, 2 runs (67 to 98 atoms): 127 to 177 s each on 16 vCPUs (AMD EPYC)."]}